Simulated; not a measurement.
{"formula": "Rb2As3", "space_group": "Fmmm", "property": "band gap under pressure", "method": {"name": "r²SCAN+rVV10, from cells of slightly less and more volume with the shape and atoms relaxed, at 0 K", "program": "dft", "known_error": "In our tests of r²SCAN on nine mostly stiff crystals without moments, the gap's dE/d ln V was on average 1.0 eV from the measured one and its dE/dP 7 meV per GPa, though a soft crystal's error per GPa can be many times that."}, "caution": "Some of these results are doubtful; see the notes after them.", "structure": {"cell": {"a": 9.049, "b": 10.098, "c": 15.087}, "sites": [["Rb", "8f", 0.25, 0.25, 0.25], ["Rb", "8h", 0, 0.2364, 0], ["As", "8i", 0, 0, 0.341], ["As", "16n", 0.2282, 0, 0.4209]], "relaxed_in": "r²SCAN+rVV10", "starting_structure": "a calculated one from the Materials Project"}, "values": {"gap_slope_with_pressure_meV_per_GPa": 17.0, "gap_slope_with_log_volume_eV": -0.27, "least_direct_gap_slope_with_log_volume_eV": -0.34, "hydrostatic_bulk_modulus_GPa": 15.8}, "ground_state": {"method": "r²SCAN+rVV10", "program": "dft", "energy_above_hull_meV_per_atom": 0, "band_gap_eV": 0.62, "magnetic_order": "none"}, "notes_on_the_results": {"notes": ["With 2% less and more volume (steps of 0.02 in ln V), and the shape and atoms relaxed, the pressure changes by +0.33 and −0.30 GPa, which is a bulk modulus of 15.8 GPa. Each 1% of volume changes a by 0.48%, b by 0.11% and c by 0.41%.", "The r²SCAN+rVV10 gap changes by +4 meV when squeezed and by −6 meV when stretched, so dE/d ln V is −0.27 eV and dE/dP is 17.0 meV per GPa.", "The least direct gap changes by +6 meV when squeezed and by −8 meV when stretched, so its dE/d ln V is −0.34 eV and its dE/dP is 21.6 meV per GPa.", "A slope of under 1 eV in the volume is within the method's error, so even its sign is unsure.", "The remaining notes are on the crystal's structure and ground state.", "At its size, the gap in r²SCAN+rVV10 is typically 20 to 40% too narrow, by our tests, and can be under half the real one."]}, "run_times": {"this_property": ["r²SCAN+rVV10 relaxation in a fixed cell, 6 runs (10 atoms, 128 k-points): from 8 s (1 step) to 19 s (2 steps) on 16 vCPUs (AMD EPYC), summing to 80 s.", "r²SCAN+rVV10 single point with band energies, 3 runs (10 atoms, 75 k-points, bands at 42 k-points): 7 to 10 s each on 16 vCPUs (AMD EPYC), summing to 24 s.", "Together these used 28 vCPU-minutes."]}}